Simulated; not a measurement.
{"material": "amorphous Ge₃₇Si₂₄S₃₉", "family": "selector and phase-change alloys", "design": {"base": "Ge", "second": "Si", "second_percent": 24, "third": "S", "third_percent": 39, "fourth": null, "fourth_percent": 0}, "nominal_atomic_percent": {"Ge": 37.0, "S": 39.0, "Si": 24.0}, "method": "One cell of this glass, which learned potentials quenched from the melt and DFT then relaxed. One cell's values scatter about the glass's. The melts were cooled under a load, which was chosen to bring six trial glasses near their measured densities. So fast a quench leaves more disorder than a real glass has, and the composition may really crystallise or unmix. VASP then calculated the cells in r²SCAN+rVV10 at one k-point, without spin. A cell counts as relaxed if no force is over 0.15 eV/Å. A learned potential proposes how the ions follow a strain or a field, and directions in which it slides are pinned. That can leave one cell's modulus a fifth too high. The moduli are Voigt's averages, an upper bound. Neighbours are counted within 0.4 Å of the sum of their covalent radii but not across four-membered rings, and their means are over the atoms. The mean bond length averages each kind of bond's median. The formation energy is from the elements' crystals and molecules, whose runs had their own cutoff and k-meshes, with no correction. The electrons' responses are plain r²SCAN's. The spectrum is of independent electrons on a finer mesh, with the empty bands raised by HSE06's shift. Tauc's line is fitted where α is 100,000 to 400,000 per cm. The index is at 1550 nm, from that spectrum alone. The index leaves out the defects' absorption, below the Tauc gap or under 0.25 eV in r²SCAN. A nearly gapless cell's index can be a fifth from the others'.", "check_against_measurements": {"summary": "Against measurements on chalcogenide films and glasses, this method's mean error, and its root-mean-square error in a change, were: density 3% low and 4% (32 cases, and 1 with no value); Young's modulus 14% low and 20% (32 cases); index 7% high and 11% (18 cases); dielectric constant κ 4% high and 24% (8 cases, and 2 with no value); Tauc gap 22% low and 29% (27 cases). Over amorphous materials of all sorts, they were 1% high and 2% for 50 bond lengths, and 1% high and 13% for 53 coordination numbers. Between like materials the Tauc gap did no better than predicting no change. There were too few cases to judge dielectric constant κ. No formation energy or thermal conductivity was compared.", "properties": {"density": {"bar": "met", "least_change_taken_as_resolved": "10%"}, "Young's modulus": {"bar": "missed, with an error in a change of 20%, against a bar of 13% and 44% for predicting no change", "least_change_taken_as_resolved": "22%"}, "refractive index": {"bar": "missed, with an error in a change of 11%, against a bar of 3.5% and 22% for predicting no change", "least_change_taken_as_resolved": "13%"}, "mean bond length": {"bar": "missed, with an error in a change of 2.7% among films, against a bar of 2% and 22% for predicting no change", "least_change_taken_as_resolved": "4%"}, "mean coordination number": {"bar": "missed, with an error in a change of 13% (15% among films), against a bar of 10% and 69% for predicting no change", "least_change_taken_as_resolved": "17%"}}, "failed": {"Tauc gap, between like materials": "an error in a change of 29%, against a bar of 9% and 24% for predicting no change"}}, "caution": "Some of these results are doubtful; see the notes after them.", "atoms_in_the_cell": {"Ge": 37, "S": 39, "Si": 24}, "density_g_per_cm3": 3.2, "youngs_modulus_gpa": 45.253, "mean_coordination": 3.2, "mean_bond_length_angstrom": 2.326, "formation_energy_ev_per_atom": -0.208, "bulk_modulus_gpa": 28.148, "shear_modulus_gpa": 18.365, "failures": [], "structure_from_the_learned_potential": {"cubic_cell_side_angstrom": 13.397, "positions_angstrom": {"Ge": [[3.842, 7.352, 10.099], [4.28, 6.662, 0.327], [11.557, 3.372, 0.608], [12.447, 0.785, 4.608], [2.3, 0.063, 0.058], [1.342, 0.029, 3.917], [12.076, 3.232, 5.204], [2.731, 3.337, 1.915], [3.511, 6.466, 7.792], [2.847, 1.993, 4.084], [4.013, 1.986, 0.294], [0.615, 6.598, 0.584], [10.42, 1.144, 0.804], [1.268, 9.989, 1.94], [1.476, 2.324, 11.266], [12.01, 6.844, 3.317], [3.84, 3.034, 11.401], [0.58, 11.136, 7.25], [0.35, 3.128, 6.981], [12.005, 7.985, 1.095], [8.599, 7.805, 4.285], [2.558, 12.131, 2.159], [0.445, 4.277, 1.39], [12.978, 1.217, 8.379], [1.483, 8.177, 10.012], [3.468, 5.549, 11.73], [0.896, 10.586, 9.685], [0.222, 4.343, 10.5], [13.382, 4.844, 3.757], [2.165, 12.401, 11.059], [3.473, 0.492, 7.611], [11.482, 3.539, 11.414], [1.09, 6.294, 11.65], [2.654, 2.568, 6.489], [2.515, 7.907, 1.515], [0.5, 8.842, 6.285], [2.238, 12.424, 6.019]], "S": [[5.076, 7.349, 4.39], [7.826, 10.279, 12.493], [10.03, 5.724, 3.446], [4.492, 12.343, 10.815], [1.971, 5.549, 4.762], [5.283, 10.825, 4.168], [1.712, 0.76, 9.411], [11.611, 6.038, 7.959], [6.56, 5.049, 9.619], [2.148, 9.061, 4.689], [7.027, 1.058, 12.219], [12.169, 10.548, 3.964], [10.278, 6.804, 0.069], [4.269, 5.12, 2.171], [4.938, 1.042, 4.04], [10.86, 11.351, 0.734], [5.013, 9.093, 10.92], [9.2, 12.322, 3.6], [10.362, 2.555, 8.035], [8.585, 10.571, 9.042], [8.891, 2.179, 3.784], [6.429, 7.364, 0.395], [10.273, 12.436, 6.958], [6.15, 1.544, 9.087], [4.439, 9.784, 7.205], [5.86, 4.234, 6.232], [0.774, 10.447, 13.05], [8.022, 4.284, 0.993], [10.067, 8.545, 5.964], [6.857, 7.589, 7.249], [9.152, 9.141, 2.447], [11.112, 9.34, 11.219], [8.179, 7.622, 10.688], [9.536, 0.227, 10.229], [8.921, 5.137, 6.915], [12.369, 12.794, 11.524], [9.714, 4.752, 10.624], [0.124, 0.412, 0.871], [6.168, 12.494, 1.445]], "Si": [[8.332, 2.239, 1.689], [11.993, 11.058, 10.284], [12.778, 11.988, 0.047], [9.973, 5.145, 1.305], [3.565, 10.575, 5.435], [10.157, 4.601, 8.558], [12.353, 12.892, 6.726], [5.299, 0.925, 10.972], [10.386, 0.684, 3.214], [6.964, 5.471, 7.558], [11.109, 1.654, 9.875], [0.107, 5.127, 8.261], [10.404, 10.784, 2.784], [6.299, 1.171, 0.857], [5.171, 3.423, 9.396], [9.013, 9.559, 10.859], [4.886, 7.809, 6.488], [3.21, 6.719, 3.491], [4.735, 12.554, 3.024], [11.886, 8.626, 4.931], [6.738, 8.496, 12.004], [1.262, 7.125, 7.86], [10.182, 11.974, 9.024], [4.081, 4.176, 7.447]]}}, "structure_relaxed_by_dft": {"cubic_cell_side_angstrom": 13.376, "positions_angstrom": {"Ge": [[3.887, 7.349, 9.995], [4.328, 6.634, 0.347], [11.559, 3.33, 0.553], [12.477, 0.814, 4.711], [2.383, 13.355, 0.089], [1.322, 13.318, 3.896], [11.998, 3.271, 5.222], [2.699, 3.275, 1.887], [3.493, 6.429, 7.697], [2.819, 1.921, 4.024], [3.976, 1.943, 0.277], [0.559, 6.592, 0.557], [10.436, 1.174, 1.334], [1.109, 9.854, 2.048], [1.483, 2.293, 11.267], [12.029, 6.848, 3.302], [3.84, 3.078, 11.353], [0.627, 11.135, 7.267], [0.349, 3.142, 6.969], [11.897, 7.95, 1.056], [8.581, 7.888, 4.112], [2.485, 11.956, 2.174], [0.436, 4.268, 1.386], [12.989, 1.226, 8.375], [1.528, 8.128, 10.022], [3.548, 5.59, 11.663], [0.96, 10.546, 9.716], [0.251, 4.323, 10.513], [13.364, 4.804, 3.772], [2.159, 12.462, 11.028], [3.565, 0.449, 7.614], [11.459, 3.487, 11.367], [1.142, 6.252, 11.646], [2.648, 2.484, 6.449], [2.499, 7.862, 1.492], [0.456, 8.857, 6.27], [2.3, 12.384, 6.014]], "S": [[5.063, 7.285, 4.303], [7.784, 10.301, 12.43], [10.006, 5.718, 3.447], [4.543, 12.521, 10.836], [2.013, 5.467, 4.755], [5.26, 10.722, 4.104], [1.742, 0.788, 9.36], [11.569, 5.999, 8.041], [6.501, 5.088, 9.568], [2.116, 9.039, 4.673], [7.1, 1.166, 12.238], [12.069, 10.643, 3.862], [10.262, 6.604, 0.044], [4.295, 5.017, 2.132], [4.92, 0.947, 3.976], [10.701, 12.073, 0.765], [5.03, 9.079, 10.924], [8.998, 12.319, 3.684], [10.282, 2.497, 8.049], [8.639, 10.499, 8.967], [8.802, 2.234, 3.914], [6.514, 7.279, 0.353], [10.301, 12.449, 6.954], [6.347, 1.629, 9.037], [4.464, 9.729, 7.171], [5.883, 4.142, 6.211], [0.502, 10.466, 13.149], [7.949, 4.149, 1.1], [9.991, 8.602, 5.841], [6.844, 7.55, 7.152], [9.145, 9.263, 2.229], [11.08, 9.502, 11.365], [8.233, 7.615, 10.667], [9.565, 0.152, 10.272], [8.935, 5.164, 6.926], [12.537, 12.889, 11.387], [9.623, 4.645, 10.652], [0.24, 0.592, 0.803], [6.062, 12.37, 1.324]], "Si": [[8.186, 2.129, 1.821], [12.036, 11.066, 10.257], [12.761, 12.203, 0.005], [9.917, 5.025, 1.37], [3.565, 10.506, 5.414], [10.108, 4.538, 8.589], [12.389, 12.883, 6.775], [5.461, 1.048, 10.894], [10.298, 0.662, 3.643], [6.96, 5.446, 7.505], [11.116, 1.606, 9.851], [0.108, 5.118, 8.266], [10.265, 10.918, 2.761], [6.227, 1.081, 0.845], [5.186, 3.406, 9.294], [9.003, 9.574, 10.838], [4.876, 7.761, 6.387], [3.215, 6.583, 3.406], [4.682, 12.438, 2.968], [11.84, 8.675, 4.854], [6.769, 8.467, 11.974], [1.236, 7.124, 7.843], [10.197, 11.932, 9.001], [4.049, 4.137, 7.345]]}}, "notes_on_the_results": {"known_limit": "A later test found that the cells of amorphous Ge₃₇Si₂₄S₃₉ have partly unmixed. On average, Ge is 58% of the atoms in a cell's richer half and 14% in the other, where a random mix would give about 45% and 29%. The means over the cells may therefore depend on their size, and needn't be a uniform film's."}, "run_times": ["melt and quench on a learned NEP in LAMMPS, and an anneal on PET-MAD-S 1.6, 6 runs (100 atoms): 1,198 to 1,585 s each on 4 vCPUs (AMD EPYC).", "r²SCAN+rVV10 relaxation in VASP, 6 runs (100 atoms): 375 to 1,338 s each on 16 vCPUs (AMD EPYC, Intel Xeon).", "r²SCAN response to a field in VASP, 4 runs (100 atoms): 1,176 to 2,385 s each on 16 vCPUs (AMD EPYC, Intel Xeon).", "r²SCAN+rVV10 force constants in VASP, 4 runs (100 atoms): 428 to 744 s each on 16 vCPUs (AMD EPYC, Intel Xeon).", "r²SCAN+rVV10 elastic constants in VASP, 6 runs (100 atoms): 760 to 1,409 s each on 16 vCPUs (AMD EPYC).", "HSE06 levels in VASP, 4 runs (100 atoms): 112 to 219 s each on 16 vCPUs (AMD EPYC).", "r²SCAN optical spectrum in VASP, 4 runs (100 atoms): 391 to 756 s each on 16 vCPUs (AMD EPYC)."]}